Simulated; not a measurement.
{"formula": "Sc2TiNiCu2Al3", "space_group": "Amm2", "property": "orbital make-up of the electronic states", "method": {"name": "r²SCAN, with Löwdin's projections of the states", "program": "our DFT code", "known_error": "In our tests on 61 crystals, our DFT code and VASP agreed within 0.05 eV on a centre and 1 point on a share nine times in ten, but another choice of orbitals often changes a share by 10 to 60% of itself, and typically moves a centre by 0.1 eV, or by 0.3 for an early metal's d and 0.7 for a metal's p."}, "notes": ["Our DFT code projects the states on free atoms' orbitals, made orthogonal by Löwdin's method, and our own script averages over energy, so counts and shares are approximate.", "A shell's centre is the mean energy of the middle 80% of its filled states, over all its element's atoms, and its marks are the means around their 10% and 90% points. Its count includes its share of the bonds, so a formally empty shell has one too.", "Energies are from the Fermi level, and states are counted down to −12 eV, or −17 for Sc 3d, Ti 3d and Al 3p. A shell may have gaps between its marks, so its centre is a mean and needn't be a level. Weight in a distant band can pull a mark far out, and the centre too.", "Densities of states are of both spins, and are converged to about 5%, except beside narrow peaks and in dips. Those at the Fermi level are averaged over about 0.1 eV, so beside a steep edge they take in its tail.", "The rest of the states lies in shells that aren't named, such as most elements' outer s, or in no orbital, as between the atoms. Most metals' empty p shells aren't projected on, so their neighbours' counts and shares take in part of that weight.", "The d shell of Sc is wide enough to take in part of the neighbours' states, so its weight in the filled states and at the Fermi level can be too high."], "structure": {"cell": {"a": 3.392, "b": 11.99, "c": 6.885}, "sites": [["Sc", "4d", 0, 0.2024, 0], ["Ti", "2a", 0, 0, 0.3973], ["Ni", "2a", 0, 0, 0.7948], ["Cu", "4e", 0.5, 0.1617, 0.3001], ["Al", "2b", 0.5, 0, 0.0545], ["Al", "4e", 0.5, 0.1218, 0.6668]], "relaxed_in": "r²SCAN", "starting_structure": "a calculated one from the Open Quantum Materials Database"}, "values": {"filled_shells": {"Sc 3d": {"electrons_per_atom": 1.9, "centre_eV": -1.94, "lower_mark_eV": -4.8, "upper_mark_eV": -0.3}, "Ti 3d": {"electrons_per_atom": 2.9, "centre_eV": -1.62, "lower_mark_eV": -4.4, "upper_mark_eV": -0.2}, "Ni 3d": {"electrons_per_atom": 8.9, "centre_eV": -2.27, "lower_mark_eV": -3.4, "upper_mark_eV": -1.1}, "Cu 3d": {"electrons_per_atom": 9.6, "centre_eV": -3.64, "lower_mark_eV": -4.1, "upper_mark_eV": -3.0}, "Al 3p": {"electrons_per_atom": 2.6, "centre_eV": -2.86, "lower_mark_eV": -6.2, "upper_mark_eV": -0.5}}, "states_at_the_fermi_level_per_eV_per_atom": 0.49, "mean_states_per_eV_per_atom_in_ranges_from_the_fermi_level": {"−1.5 to 0 eV": 0.68, "−0.3 to 0 eV": 0.53, "0 to 0.3 eV": 0.5, "0 to 1.5 eV": 0.68}, "shares_at_the_fermi_level_percent": {"Ti 3d": 32, "Sc 3d": 28, "Al 3p": 16, "Ni 3d": 6, "Cu 3d": 5, "the rest": 12}, "states_at_the_fermi_level_per_eV_per_atom_of_its_element": {"Sc 3d": 0.61, "Ti 3d": 1.43, "Ni 3d": 0.28, "Cu 3d": 0.12, "Al 3p": 0.24}}, "ground_state": {"method": "r²SCAN", "program": "our DFT code", "energy_above_hull_meV_per_atom": 22, "magnetic_order": "none"}, "notes_on_the_results": {"notes": ["Within 1.5 eV of the Fermi level the density of states, per eV and atom and averaged over about 0.1 eV, is highest (1.01) at +0.90 eV. Within 1.5 eV of the Fermi level it is lowest (0.37) at +0.35 eV."]}, "run_times": {"this_property": ["Our DFT code, r²SCAN single point with density of states (9 atoms, 396 k-points, 2,299-point k-mesh for the density of states): 34 s on 16 vCPUs (AMD EPYC)."]}}